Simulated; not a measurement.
{"formula": "Gd3Ga5O12", "space_group": "Ia-3d", "property": "the elastic constants, and the bulk, shear and Young's moduli, in a hybrid", "method": {"name": "small strains in a hybrid, starting from the crystal as relaxed in PBE0", "program": "dft", "run_in": "PBE0", "as_run": ["The DFT code strained the relaxed crystal in PBE0. Its stresses aren't corrected for its coarse k-mesh, since we make no such correction for a magnetic insulator."], "in_general": "The crystal is strained slightly along each independent direction, in the hybrid that relaxed it and its own magnetic order. Each cell's atoms are relaxed on a coarse k-mesh, and r²SCAN's change of stress on a fine one corrects for that, except in a magnetic or correlated insulator, or where a strain nearly closes r²SCAN's gap. The moduli are Hill's means at 0 K. The DFT code relaxes the crystal and each strained cell's atoms, and gives the stresses. Our own scripts combine them and fit the constants."}, "notes": ["The DFT code strained the relaxed crystal in PBE0. Its stresses aren't corrected for its coarse k-mesh, since we make no such correction for a magnetic insulator."], "structure": {"cell": {"a": 12.379}, "sites": [["Gd", "24c", 0.125, 0, 0.25], ["Ga", "16a", 0, 0, 0], ["Ga", "24d", 0.375, 0, 0.25], ["O", "96h", 0.0285, 0.0537, 0.6494]], "relaxed_in": "PBE0", "starting_structure": "a measured one from the Crystallography Open Database"}, "values": {"bulk_modulus_in_GPa": 172, "shear_modulus_in_GPa": 88, "Young's_modulus_in_GPa": 226}, "notes_on_the_results": {"notes": ["Elastic constants in GPa (atoms relaxed under strains of about 1%, averaged over magnetic domains): C₁₁ = 284, C₁₂ = 116, C₄₄ = 90.9.", "A polycrystal, by Hill's mean: bulk modulus 172 GPa, shear modulus 88.0 GPa, Young's modulus 226 GPa, Poisson's ratio 0.28."]}, "run_times": {"this_calculation": ["PBE0 relaxation in a fixed cell for the elastic constants, 5 runs (80 atoms, 2 k-points, spin-polarised): from 24 min (7 steps) to 35 min (5 steps) on 32 vCPUs, summing to 2.4 h."]}}